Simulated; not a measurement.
{"formula": "RhSe2", "space_group": "Pa-3", "property": "electric field gradients and quadrupole couplings", "method": {"name": "r²SCAN", "program": "dft", "known_error": "In our tests on 74 crystals, 83 quadrupole couplings of various elements lay typically 10% from the measured ones, and within 25% four times in five, though small ones can be far off."}, "notes": ["The gradients are for atoms at rest. Vzz is the tensor's principal value of largest size.", "The remaining notes are on the crystal's structure and ground state.", "A real form can lie above another if it is made at high pressure or temperature. DFT can also misrank two forms, as r²SCAN puts rutile above anatase, and hcp Co above bcc."], "caution": "Some of these results are doubtful; see the notes after them.", "values": {"sites": {"Rh": {"Vzz_1e21_V_per_m2": -2.44, "asymmetry": 0.0, "Vzz_axis": "along ⟨111⟩"}, "Se": {"Vzz_1e21_V_per_m2": 19.7, "asymmetry": 0.0}}}, "structure": {"cell": {"a": 6.049}, "sites": [["Rh", "4a", 0, 0, 0], ["Se", "8c", 0.3778, 0.3778, 0.3778]], "relaxed_in": "r²SCAN", "starting_structure": "a calculated one from the Materials Project"}, "ground_state": {"method": "r²SCAN", "program": "dft", "energy_above_hull_meV_per_atom": 62, "magnetic_order": "none"}, "notes_on_the_results": {"notes": ["Among the atoms of Rh, Vzz lies along 4 different directions.", "By Löwdin's projections, Rh's d orbitals hold 8.24 electrons, and dxy + dx²−y² − (dxz + dyz)/2 − dz² is −0.12, with z along the axis of Vzz. These counts move charge from anions to cations, so they compare only between sites with like neighbours, and to about 0.03 electron. A positive imbalance makes Vzz more positive, but uneven p orbitals, which aren't counted, often outweigh it.", "At Se, a coarser mesh of k-points may change the gradient by up to a quarter, or by 0.04 × 10²¹ V/m² where it is small.", "The remaining notes are on the crystal's structure and ground state.", "The crystal lies 62 meV per atom above another structure of this formula, one from the Materials Project in space group Pnma."]}, "run_times": {"this_property": ["r²SCAN single point with electric field gradients, 2 runs (12 atoms): 13 s (432 k-points) and 20 s (864 k-points) on 4 vCPUs (AMD EPYC).", "r²SCAN single point (12 atoms, 432 k-points): 19 s on 4 vCPUs (AMD EPYC).", "Together these used 3.5 vCPU-minutes."]}}